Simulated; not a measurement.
{"material": "amorphous SiO₂/largely crystalline HfO₂ with an oxide layer of 75% Ga and 25% Sc", "family": "dipole layers between amorphous silica and largely crystalline hafnia", "design": {"dopant": "Sc", "codopant": "Ga", "share": 75}, "added_cations_1e14_per_cm2": {"Ga": 5.44, "Sc": 1.81}, "method": "Learned potentials made this structure. NEP89 quenched the two films, and PET-MAD relaxed them, and then, with every mass set to 25 u, melted the middle of the stack at 5000 K, held it at 3200 K for 4.5 ps, cooled it to 1400 K in 9 ps and then to 100 K, and relaxed it. r²SCAN at 500 eV (PAW, Γ point, dipole correction) then relaxed it for up to 12 steps, towards 0.12 eV/Å. Atoms tagged 0 stayed where the potentials put them, and those tagged 2 moved as one body. The undoped stacks' and crystalline oxides' values were calculated beforehand in the DFT code, with the same PAW files. A threshold shift is the vacuum step of a blank, which is the same stack with a layer of HfO₂, less this stack's.", "check_against_measurements": "This method missed its check: for six elements, differences between mean shifts were 0.32 V off, where 0.25 was allowed and predicting no change gives 0.44. That supports a large change's direction, and not its size. The other quantities are unchecked. No measured shift was compared for Ga. Measured with Sc alone, in other stacks: −0.05 V for a whole film of its oxide, with fixed charge taken out (Adachi et al., ECS Transactions 11(4), 157, 2007).", "limits": "There is no silicon channel, gate metal or fixed charge, and the layer was put at the interface by hand. The potentials have no explicit long-range electrostatics. PET-MAD's energies favour large dipoles more than r²SCAN's do, so it probably exaggerates differences between layers. The slab's free faces can set its gap. The melt's height is fixed by an assumed volume for each oxide, which the added thickness mostly repeats.", "note": "This is one small glass. Its step scatters from glass to glass by 0.6 to 1.2 V, depending on the layer, so only the mean of many is a prediction. A state's shares are as the DFT code divides it among the atoms, and another division would give other shares.", "zero_of_the_shifts": "The blank only adds HfO₂ to HfO₂, which should shift nothing, yet its vacuum step lies 0.26 ± 0.05 V from that of the stack with no layer, for an unknown cause. So the zero of these shifts is unsure by about that much, and those from the blank were mostly more negative than the measured ones.", "threshold_shift_of_all_cells_V": {"mean": 0.043, "standard_error": 0.068, "cells": 127, "mean_from_the_stack_with_no_layer": 0.308}, "r2SCAN": {"vacuum_step_hafnia_less_silica_eV": -2.184, "slab_gap_eV": 3.354, "highest_filled_state_shares": {"Si": 0.0, "O": 0.95, "Hf": 0.04, "Ga": 0.01, "Sc": 0.0}, "lowest_empty_state_shares": {"Si": 0.0, "O": 0.41, "Hf": 0.59, "Ga": 0.0, "Sc": 0.0}, "threshold_shift_V": 0.332, "largest_force_left_eV_per_angstrom": 0.075, "dopants": {"Ga": {"effective_coordination_number": 4.25, "oxygen_bond_angstrom": 1.881, "share_of_its_oxygens_on_Si": 0.33, "share_of_its_oxygens_on_Hf": 0.57}, "Sc": {"effective_coordination_number": 4.43, "oxygen_bond_angstrom": 2.056, "share_of_its_oxygens_on_Si": 0.25, "share_of_its_oxygens_on_Hf": 0.38}}, "Si_O_Si_bridges": 42, "oxygens_on_one_Si": 13, "O_O_bonds": 0}, "structure_from_the_learned_potentials": {"cell_angstrom": [10.5, 10.5, 29.0], "elements": "Si Si Si O O O O O Si O O O O O O O O O Si O Si O O O Si O O O O O Si O Si O O Si Si O Si Si Si O O O Si O O O Si O O Si O Si Si O O O O O O O O Si O O O Si Si O Si Si Hf O O Hf Hf O Hf O O O O O O Hf O Hf O Hf Hf O O Hf Hf O O O O Hf O O Hf O O O O Hf Hf Hf O Hf O O O O O Hf O O O O O Hf O Hf Hf O Hf O O O Hf O Hf O O O O O Hf O O O O O O O O O Ga O O O O Ga Sc Ga Sc O O Ga Ga Ga", "tags": "10100011001001011011010010101011010110001111011001101101000110010101100012212221222112122222121212221112112111221111212111212122111122222121112111111111111111111111", "positions_angstrom": [[2.089, 3.685, 16.641], [5.356, 6.507, 6.079], [5.458, 1.672, 9.455], [4.18, 5.397, 5.918], [1.628, 4.806, 5.846], [1.114, 8.47, 8.013], [4.688, 2.653, 10.471], [4.697, 0.4, 17.982], [8.049, 5.33, 6.29], [6.78, 2.412, 8.743], [9.104, 1.279, 13.228], [6.089, 2.103, 6.226], [2.906, 4.525, 8.142], [3.74, 7.3, 14.842], [0.042, 10.028, 6.214], [8.394, 3.648, 12.671], [5.788, 4.244, 12.203], [6.75, 5.894, 5.485], [2.933, 5.592, 9.37], [3.341, 9.618, 10.275], [1.043, 8.726, 6.42], [5.429, 8.181, 10.016], [2.514, 9.02, 5.861], [9.442, 9.755, 8.547], [0.509, 1.888, 9.721], [4.476, 9.098, 7.765], [5.09, 5.683, 17.005], [7.927, 3.803, 6.799], [5.962, 2.371, 16.871], [8.487, 1.21, 6.996], [6.85, 3.51, 13.165], [1.636, 0.981, 10.421], [0.017, 8.71, 9.17], [0.533, 2.704, 13.597], [3.513, 2.834, 6.205], [1.973, 10.026, 10.974], [9.713, 2.674, 12.441], [0.571, 7.324, 5.76], [4.574, 1.642, 6.578], [4.758, 7.742, 8.599], [7.397, 1.65, 16.563], [9.84, 2.01, 10.88], [5.734, 0.293, 10.284], [7.414, 0.734, 15.288], [0.358, 5.767, 6.199], [1.045, 3.384, 9.544], [0.716, 9.015, 10.584], [5.62, 6.753, 7.661], [9.351, 6.058, 8.725], [1.508, 5.766, 10.195], [9.368, 4.93, 9.87], [4.083, 9.208, 6.184], [4.06, 5.176, 10.443], [0.388, 4.59, 10.374], [9.804, 0.37, 7.418], [9.607, 7.43, 9.508], [4.896, 7.964, 5.459], [0.142, 5.61, 7.82], [4.504, 1.344, 8.183], [6.537, 1.89, 13.16], [3.162, 3.709, 12.45], [0.369, 1.413, 8.122], [4.37, 0.25, 5.76], [4.39, 3.926, 11.438], [9.456, 5.36, 5.464], [9.31, 8.323, 15.816], [3.315, 7.041, 8.765], [7.617, 0.771, 13.656], [4.878, 9.504, 10.853], [8.207, 6.273, 7.611], [3.06, 4.377, 6.518], [7.349, 2.369, 7.207], [6.63, 4.405, 16.594], [9.933, 5.149, 23.484], [6.436, 7.956, 23.54], [7.85, 10.12, 19.447], [1.187, 9.107, 23.109], [9.935, 10.399, 23.486], [8.184, 3.856, 23.113], [6.51, 6.323, 19.91], [1.185, 7.637, 21.718], [1.183, 5.113, 21.526], [2.934, 5.149, 23.48], [2.491, 0.762, 14.863], [9.826, 0.78, 19.701], [2.935, 1.274, 22.01], [1.385, 8.506, 14.692], [8.187, 9.106, 23.113], [6.432, 2.706, 23.541], [6.434, 1.27, 22.015], [1.184, 3.857, 23.108], [8.182, 2.386, 21.727], [8.359, 2.985, 16.592], [2.936, 6.523, 22.01], [8.304, 5.35, 19.38], [4.693, 10.362, 21.528], [6.249, 9.166, 19.984], [2.936, 7.959, 23.536], [4.69, 5.114, 21.528], [4.685, 3.857, 23.111], [3.164, 0.972, 19.929], [1.697, 4.714, 17.874], [1.342, 0.108, 19.349], [8.186, 7.636, 21.724], [3.714, 3.77, 19.472], [8.031, 5.76, 17.37], [8.184, 5.11, 21.53], [4.925, 7.823, 16.292], [1.308, 7.336, 18.928], [0.558, 9.22, 16.401], [4.688, 7.638, 21.722], [9.933, 1.271, 22.013], [2.491, 8.845, 19.688], [10.215, 0.516, 16.061], [2.804, 6.155, 19.847], [8.067, 0.859, 17.812], [8.184, 10.361, 21.531], [4.99, 2.28, 18.8], [6.434, 5.147, 23.487], [1.153, 2.268, 18.945], [4.558, 7.8, 18.307], [4.384, 9.677, 15.738], [1.183, 10.362, 21.526], [9.824, 2.182, 17.953], [9.938, 7.959, 23.536], [4.433, 9.592, 19.509], [4.689, 9.107, 23.111], [1.183, 2.386, 21.719], [1.787, 4.004, 19.693], [6.217, 4.08, 18.727], [6.375, 1.327, 19.892], [9.341, 3.699, 19.104], [6.436, 6.521, 22.014], [4.686, 2.388, 21.721], [9.934, 6.522, 22.012], [6.435, 10.397, 23.489], [2.936, 10.4, 23.479], [9.288, 7.641, 13.123], [2.933, 2.709, 23.534], [1.557, 7.261, 16.955], [4.803, 5.709, 19.082], [7.402, 9.733, 13.302], [9.935, 2.709, 23.538], [10.059, 6.384, 19.763], [6.665, 4.171, 14.652], [2.267, 4.624, 15.311], [3.319, 2.638, 16.981], [0.239, 8.988, 18.484], [8.155, 8.465, 18.48], [4.689, 9.39, 12.446], [8.108, 7.583, 16.964], [0.219, 4.191, 11.924], [1.406, 6.148, 13.475], [1.996, 10.426, 17.429], [0.713, 2.822, 16.411], [8.144, 8.405, 14.259], [3.364, 9.434, 13.951], [0.803, 1.53, 14.98], [0.595, 7.917, 12.827], [6.823, 7.742, 15.588], [1.885, 9.722, 12.545], [2.068, 6.593, 15.185], [3.438, 0.69, 16.514], [1.661, 4.299, 13.273]]}, "structure_after_r2SCAN": {"cell_angstrom": [10.5, 10.5, 29.0], "elements": "Si Si Si O O O O O Si O O O O O O O O O Si O Si O O O Si O O O O O Si O Si O O Si Si O Si Si Si O O O Si O O O Si O O Si O Si Si O O O O O O O O Si O O O Si Si O Si Si Hf O O Hf Hf O Hf O O O O O O Hf O Hf O Hf Hf O O Hf Hf O O O O Hf O O Hf O O O O Hf Hf Hf O Hf O O O O O Hf O O O O O Hf O Hf Hf O Hf O O O Hf O Hf O O O O O Hf O O O O O O O O O Ga O O O O Ga Sc Ga Sc O O Ga Ga Ga", "tags": "10100011001001011011010010101011010110001111011001101101000110010101100012212221222112122222121212221112112111221111212111212122111122222121112111111111111111111111", "positions_angstrom": [[2.578, 3.629, 16.476], [5.356, 6.507, 6.079], [5.496, 1.636, 9.425], [4.18, 5.397, 5.918], [1.628, 4.806, 5.846], [1.114, 8.47, 8.013], [4.74, 2.587, 10.463], [5.214, 0.329, 17.798], [8.049, 5.33, 6.29], [6.78, 2.412, 8.743], [9.366, 1.248, 13.189], [6.089, 2.103, 6.226], [2.906, 4.525, 8.142], [4.136, 7.202, 14.688], [0.042, 10.028, 6.214], [8.607, 3.598, 12.589], [5.996, 4.168, 12.084], [6.75, 5.894, 5.485], [2.991, 5.578, 9.37], [3.474, 9.606, 10.228], [1.043, 8.726, 6.42], [5.514, 8.135, 9.974], [2.514, 9.02, 5.861], [9.442, 9.755, 8.547], [0.618, 1.893, 9.675], [4.476, 9.098, 7.765], [5.592, 5.608, 16.856], [7.927, 3.803, 6.799], [6.46, 2.294, 16.756], [8.487, 1.21, 6.996], [7.065, 3.442, 13.052], [1.793, 1.002, 10.322], [0.017, 8.71, 9.17], [0.799, 2.652, 13.518], [3.513, 2.834, 6.205], [2.102, 10.048, 10.896], [9.937, 2.64, 12.4], [0.571, 7.324, 5.76], [4.574, 1.642, 6.578], [4.758, 7.742, 8.599], [7.87, 1.55, 16.418], [9.986, 1.966, 10.852], [5.862, 0.257, 10.198], [7.759, 0.582, 15.184], [0.358, 5.767, 6.199], [1.092, 3.405, 9.487], [0.824, 9.04, 10.533], [5.62, 6.753, 7.661], [9.351, 6.058, 8.725], [1.577, 5.773, 10.213], [9.418, 4.937, 9.885], [4.083, 9.208, 6.184], [4.153, 5.144, 10.406], [0.449, 4.597, 10.346], [9.804, 0.37, 7.418], [9.624, 7.427, 9.518], [4.896, 7.964, 5.459], [0.142, 5.61, 7.82], [4.504, 1.344, 8.183], [6.783, 1.818, 13.099], [3.381, 3.654, 12.443], [0.369, 1.413, 8.122], [4.37, 0.25, 5.76], [4.55, 3.895, 11.386], [9.456, 5.36, 5.464], [9.728, 8.313, 15.601], [3.315, 7.041, 8.765], [7.885, 0.698, 13.547], [5.02, 9.48, 10.78], [8.207, 6.273, 7.611], [3.06, 4.377, 6.518], [7.349, 2.369, 7.207], [7.114, 4.313, 16.451], [10.51, 5.048, 23.305], [7.014, 7.854, 23.36], [8.436, 10.004, 19.263], [1.764, 9.006, 22.929], [10.512, 10.298, 23.306], [8.761, 3.755, 22.934], [7.067, 6.25, 19.732], [1.762, 7.536, 21.539], [1.76, 5.011, 21.347], [3.511, 5.048, 23.3], [2.911, 0.742, 14.72], [10.376, 0.703, 19.534], [3.512, 1.172, 21.83], [1.792, 8.452, 14.573], [8.764, 9.005, 22.933], [7.009, 2.605, 23.361], [7.011, 1.169, 21.836], [1.761, 3.756, 22.928], [8.76, 2.284, 21.547], [8.845, 2.87, 16.368], [3.513, 6.422, 21.83], [8.862, 5.302, 19.187], [5.27, 10.261, 21.348], [6.821, 9.084, 19.776], [3.513, 7.858, 23.356], [5.267, 5.012, 21.349], [5.262, 3.755, 22.931], [3.734, 0.913, 19.75], [2.229, 4.652, 17.728], [1.895, 0.043, 19.17], [8.763, 7.535, 21.544], [4.245, 3.686, 19.315], [8.549, 5.675, 17.172], [8.761, 5.008, 21.35], [5.352, 7.73, 16.093], [1.868, 7.267, 18.784], [0.973, 9.142, 16.286], [5.264, 7.536, 21.542], [10.51, 1.169, 21.833], [3.058, 8.789, 19.51], [10.677, 0.471, 15.989], [3.371, 6.089, 19.682], [8.569, 0.78, 17.663], [8.761, 10.259, 21.351], [5.524, 2.188, 18.676], [7.011, 5.046, 23.308], [1.675, 2.195, 18.769], [5.084, 7.734, 18.124], [4.782, 9.588, 15.582], [1.76, 10.261, 21.346], [10.333, 2.093, 17.764], [10.515, 7.857, 23.356], [4.999, 9.512, 19.312], [5.266, 9.006, 22.931], [1.76, 2.284, 21.539], [2.332, 3.907, 19.52], [6.732, 4.011, 18.575], [6.925, 1.23, 19.724], [9.822, 3.626, 18.886], [7.013, 6.419, 21.834], [5.262, 2.286, 21.541], [10.511, 6.42, 21.832], [7.012, 10.296, 23.309], [3.513, 10.298, 23.299], [9.633, 7.605, 12.934], [3.51, 2.608, 23.354], [2.007, 7.2, 16.808], [5.349, 5.635, 18.917], [7.689, 9.675, 13.118], [10.512, 2.607, 23.358], [10.634, 6.289, 19.606], [6.933, 4.112, 14.533], [2.67, 4.581, 15.157], [3.804, 2.583, 16.794], [0.768, 8.917, 18.38], [8.742, 8.354, 18.275], [4.922, 9.358, 12.367], [8.569, 7.494, 16.747], [0.384, 4.154, 11.892], [1.683, 6.104, 13.384], [2.49, 10.35, 17.25], [1.193, 2.778, 16.267], [8.497, 8.372, 14.062], [3.64, 9.414, 13.854], [1.224, 1.477, 14.851], [0.938, 7.868, 12.674], [7.252, 7.661, 15.406], [2.081, 9.741, 12.468], [2.467, 6.525, 15.033], [3.926, 0.646, 16.347], [1.876, 4.259, 13.197]]}, "run_times": ["melt and quench of 2 cells with the learned potential PET-MAD, 64 runs (164 atoms): 2,055 to 5,384 s each on 4 vCPUs (AMD EPYC, Intel Xeon).", "r²SCAN relaxation, 128 runs (164 atoms): 103 to 858 s each on 16 vCPUs (AMD EPYC, Intel Xeon).", "HSE06 single point, 4 runs (164 atoms): 388 to 704 s each on 16 vCPUs (AMD EPYC, Intel Xeon)."]}